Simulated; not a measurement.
{"formula": "Zr2Ni", "space_group": "I4/mcm", "property": "surface energy and work function", "of": {"face": "(2 1 1)", "termination": "Ni, with Zr at 0.22 Å beneath it as cut"}, "method": {"name": "r²SCAN on a slab", "program": "dft", "known_error": "In our r²SCAN tests, work functions were 0.2 eV too low on average and up to 0.7 (37 faces of 16 crystals), and five elements' mean surface energies within 21% of measurement; compounds' are untested."}, "notes": ["The slab has no spin, so any moment that Ni would take up at the face is left out.", "The surface stress is rough: in our test on one face of a metal, it went from 0.8 to 1.9 N/m with the mesh and the thickness.", "The cut breaks 30.0 Zr–Zr (3.01 to 3.42 Å), 18.5 Zr–Ni (2.75 Å) and 2.3 Ni–Ni (2.62 Å) bonds per nm², for the two new faces together.", "The slab is bare and stoichiometric. A learned potential (PET-OMat) chose its cut and starting positions, from which r²SCAN relaxed it. A reconstruction may have been missed, and no other thickness was tried."], "structure": {"cell": {"a": 6.473, "c": 5.246}, "sites": [["Zr", "8h", 0.1644, 0.6644, 0], ["Ni", "4a", 0, 0, 0.25]], "relaxed_in": "r²SCAN", "starting_structure": "a measured one from the Crystallography Open Database", "slab": {"atoms": 30, "thickness_A": 12.7, "surface_cell": {"a": 5.28, "b": 8.33, "gamma": 80.6}}}, "values": {"surface_energy_J_per_m2": 1.86, "work_function_eV": 3.91, "tensile_surface_stress_averaged_over_directions_N_per_m": 1.1, "outer_atoms_move_out_from_slab_middle_A": {"Ni": -0.17}}, "ground_state": {"method": "r²SCAN", "program": "dft", "energy_above_hull_meV_per_atom": 0, "magnetic_order": "none"}, "run_times": {"this_property": ["The learned potential PET-OMat, first guess at the structure, which DFT may not use (6 atoms): 17 s on 4 vCPUs (Intel Xeon).", "The learned potential PET-OMat, screening and relaxations of candidate slabs, 3 runs (at most 112 atoms): from 28 s (1 face) to 79 s (13 faces) on 16 vCPUs (AMD EPYC), summing to 2.3 min.", "r²SCAN relaxation in a fixed cell, 4 runs (cell with vacuum): from 39 s (18 atoms, 49 k-points, 5 steps) to 1.9 min (30 atoms, 35 k-points, 5 steps) on 16 vCPUs, summing to 4.7 min.", "r²SCAN single point, 5 runs: from 56 s (12 atoms, 990 k-points) to 2.1 min (24 atoms, 121 k-points, cell with vacuum) on 16 vCPUs, summing to 7.8 min.", "r²SCAN single point, 3 runs (6 atoms): from 43 s (1,815 k-points) to 76 s (2,002 k-points) on 4 vCPUs (Intel Xeon), summing to 2.8 min.", "Together these used 4.1 vCPU-hours.", "These runs were for 4 cuts of its faces together."]}}